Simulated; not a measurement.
{"material": "amorphous Ga₀.₇Y₀.₃O₁.₅ on GaN", "family": "amorphous insulators on GaN and silicon carbide", "design": {"channel": "GaN", "host": "Ga", "guest": "Y", "share": 0.3, "nitrogen": 0}, "what": "one periodic stack of amorphous Ga₀.₇Y₀.₃O₁.₅ and GaN(0001), with two interfaces", "formula": "Ga155Y15H18N120O84", "method": "Quenched from the melt with the learned potential PET-MAD, and partly relaxed in r²SCAN with the channel's inner planes held. The barriers use this stack's line-up, HSE06 edges for the channel, and dielectric-dependent PBE0 edges for the vibrating glass. The channel is two mirrored halves, whose backs are capped with hydrogen and face each other across a gap.", "check_against_measurements": {"summary": "Barriers for holes were compared with 18 photoemission values from three groups, mostly of simple oxides on GaN. A change of insulator within one group's values was 0.63 eV off, against 1.03 eV for predicting no change, but among the metal oxides alone it was hardly better than predicting no change. Barriers for electrons failed the same check (1.6 eV off, no better than no change), and oxynitrides, the interface's own dipole and the other properties are unchecked.", "properties": {"barrier for holes": {"bar": "missed, with an error in a change of 0.63 eV, where 0.5 was allowed and predicting no change gives 1.03", "least_change_taken_as_resolved": "0.65 eV"}}, "failed": {"barrier for electrons": "an error in a change of 1.63 eV, against a bar of 0.50 and 1.60 for predicting no change"}}, "known_limit": "Against 12 measured cases on GaN and SiC, ten of this method's conduction edges were within about 0.8 eV, as often high as low. MgO's was about 3 eV too low, and that of an oxide of Al and Ti 1.5 eV too high. So a change in the barrier for electrons between insulators was no better than predicting none.", "caveats": ["By our own rule, a cell is partly crystallised if its cations' strongest Bragg peak is over half a perfect crystal's. Glassy ones have 0.15 to 0.4 of it, and some lie between.", "The hybrid's gaps of these glasses can miss those of real films by about 2 eV either way. Silica's is 9.9 eV against a measured 8.9 (Afanas'ev and Stesmans, 2000), and MgO's barriers on GaN are 2.3 eV for holes and 0.1 for electrons, against a measured 1.2 and 2.8 (Supardan and colleagues, 2019)."], "against_photoemission": "This very pair wasn't compared. In the check's Ga₂O₃ on GaN, the insulator's conduction edge over the channel's valence edge is 0.38 eV below one group's measured value, and the barrier for holes is within 0.1 eV of one group's measured value. This design may miss by another amount.", "quench_ps": 13.8, "partly_crystallised": false, "strongest_bragg_peak_of_the_cations": 0.232, "barriers_ev": {"electrons": 1.038, "holes": 1.018}, "r2scan_gap_at_one_k_point_ev": 2.414, "largest_force_left_ev_angstrom": 0.046, "structure_from_learned_potential": {"lattice_angstrom": [[9.567, 5.524, 0.0], [-9.567, 5.524, 0.0], [0.0, 0.0, 46.772]], "sites_fractional": [["Ga", 0.9998, 0.5029, 0.6001], ["Ga", 0.1697, 0.8311, 0.5976], ["Ga", 0.002, 0.0, 0.5991], ["Ga", 0.1725, 0.3388, 0.5979], ["Ga", 0.3364, 0.6687, 0.6011], ["Ga", 0.3334, 0.1637, 0.598], ["Ga", 0.5012, 0.4968, 0.596], ["Ga", 0.6652, 0.8353, 0.5997], ["Ga", 0.5019, 0.9985, 0.6016], ["Ga", 0.6714, 0.3315, 0.6005], ["Ga", 0.8319, 0.6647, 0.6007], ["Ga", 0.8408, 0.1684, 0.602], ["N", 0.1705, 0.6648, 0.5857], ["N", 0.3375, 0.9991, 0.5857], ["N", 0.1689, 0.168, 0.5856], ["N", 0.3371, 0.5044, 0.5852], ["N", 0.4996, 0.8347, 0.5863], ["N", 0.5031, 0.329, 0.5853], ["N", 0.6677, 0.6686, 0.5862], ["N", 0.8348, 0.0007, 0.5865], ["N", 0.6709, 0.1633, 0.5879], ["N", 0.8299, 0.4994, 0.5857], ["N", 0.0007, 0.8321, 0.5865], ["N", 0.0018, 0.3353, 0.5865], ["Ga", 0.1673, 0.6656, 0.5443], ["Ga", 0.3346, 0.9998, 0.5441], ["Ga", 0.1669, 0.1668, 0.544], ["Ga", 0.3334, 0.5012, 0.5438], ["Ga", 0.4995, 0.8334, 0.5446], ["Ga", 0.501, 0.3323, 0.5439], ["Ga", 0.6678, 0.6677, 0.5443], ["Ga", 0.8334, 0.0006, 0.5447], ["Ga", 0.6673, 0.1659, 0.5453], ["Ga", 0.8326, 0.4999, 0.5445], ["Ga", 0.9996, 0.8329, 0.5444], ["Ga", 0.9994, 0.3335, 0.5447], ["N", 0.0, 0.5, 0.5307], ["N", 0.1667, 0.8333, 0.5307], ["N", 0.0, 0.0, 0.5307], ["N", 0.1667, 0.3333, 0.5307], ["N", 0.3333, 0.6667, 0.5307], ["N", 0.3333, 0.1667, 0.5307], ["N", 0.5, 0.5, 0.5307], ["N", 0.6667, 0.8333, 0.5307], ["N", 0.5, 0.0, 0.5307], ["N", 0.6667, 0.3333, 0.5307], ["N", 0.8333, 0.6667, 0.5307], ["N", 0.8333, 0.1667, 0.5307], ["Ga", 0.0, 0.5, 0.4888], ["Ga", 0.1667, 0.8333, 0.4888], ["Ga", 0.0, 0.0, 0.4888], ["Ga", 0.1667, 0.3333, 0.4888], ["Ga", 0.3333, 0.6667, 0.4888], ["Ga", 0.3333, 0.1667, 0.4888], ["Ga", 0.5, 0.5, 0.4888], ["Ga", 0.6667, 0.8333, 0.4888], ["Ga", 0.5, 0.0, 0.4888], ["Ga", 0.6667, 0.3333, 0.4888], ["Ga", 0.8333, 0.6667, 0.4888], ["Ga", 0.8333, 0.1667, 0.4888], ["N", 0.1667, 0.6667, 0.4751], ["N", 0.3333, 1.0, 0.4751], ["N", 0.1667, 0.1667, 0.4751], ["N", 0.3333, 0.5, 0.4751], ["N", 0.5, 0.8333, 0.4751], ["N", 0.5, 0.3333, 0.4751], ["N", 0.6667, 0.6667, 0.4751], ["N", 0.8333, 1.0, 0.4751], ["N", 0.6667, 0.1667, 0.4751], ["N", 0.8333, 0.5, 0.4751], ["N", 0.0, 0.8333, 0.4751], ["N", 1.0, 0.3333, 0.4751], ["Ga", 0.1667, 0.6667, 0.4333], ["Ga", 0.3333, 1.0, 0.4333], ["Ga", 0.1667, 0.1667, 0.4333], ["Ga", 0.3333, 0.5, 0.4333], ["Ga", 0.5, 0.8333, 0.4333], ["Ga", 0.5, 0.3333, 0.4333], ["Ga", 0.6667, 0.6667, 0.4333], ["Ga", 0.8333, 1.0, 0.4333], ["Ga", 0.6667, 0.1667, 0.4333], ["Ga", 0.8333, 0.5, 0.4333], ["Ga", 0.0, 0.8333, 0.4333], ["Ga", 1.0, 0.3333, 0.4333], ["N", 0.0, 0.5, 0.4196], ["N", 0.1667, 0.8333, 0.4196], ["N", 0.0, 0.0, 0.4196], ["N", 0.1667, 0.3333, 0.4196], ["N", 0.3333, 0.6667, 0.4196], ["N", 0.3333, 0.1667, 0.4196], ["N", 0.5, 0.5, 0.4196], ["N", 0.6667, 0.8333, 0.4196], ["N", 0.5, 0.0, 0.4196], ["N", 0.6667, 0.3333, 0.4196], ["N", 0.8333, 0.6667, 0.4196], ["N", 0.8333, 0.1667, 0.4196], ["Ga", 0.0, 0.5, 0.3778], ["Ga", 0.1667, 0.8333, 0.3778], ["Ga", 0.0, 0.0, 0.3778], ["Ga", 0.1667, 0.3333, 0.3778], ["Ga", 0.3333, 0.6667, 0.3778], ["Ga", 0.3333, 0.1667, 0.3778], ["Ga", 0.5, 0.5, 0.3778], ["Ga", 0.6667, 0.8333, 0.3778], ["Ga", 0.5, 0.0, 0.3778], ["Ga", 0.6667, 0.3333, 0.3778], ["Ga", 0.8333, 0.6667, 0.3778], ["Ga", 0.8333, 0.1667, 0.3778], ["N", 0.1667, 0.6667, 0.3641], ["N", 0.3333, 1.0, 0.3641], ["N", 0.1667, 0.1667, 0.3641], ["N", 0.3333, 0.5, 0.3641], ["N", 0.5, 0.8333, 0.3641], ["N", 0.5, 0.3333, 0.3641], ["N", 0.6667, 0.6667, 0.3641], ["N", 0.8333, 1.0, 0.3641], ["N", 0.6667, 0.1667, 0.3641], ["N", 0.8333, 0.5, 0.3641], ["N", 0.0, 0.8333, 0.3641], ["N", 1.0, 0.3333, 0.3641], ["H", 0.3333, 1.0, 0.3423], ["H", 0.1667, 0.1667, 0.3423], ["H", 0.3333, 0.5, 0.3423], ["H", 0.5, 0.8333, 0.3423], ["H", 0.6667, 0.6667, 0.3423], ["H", 0.6667, 0.1667, 0.3423], ["H", 0.8333, 0.5, 0.3423], ["H", 0.0, 0.8333, 0.3423], ["H", 1.0, 0.3333, 0.3423], ["Ga", 0.0066, 0.4976, 0.0003], ["Ga", 0.1696, 0.834, 0.9973], ["Ga", 0.0014, 0.9962, 0.0001], ["Ga", 0.1605, 0.3205, 0.0006], ["Ga", 0.339, 0.6643, 0.9977], ["Ga", 0.3316, 0.163, 0.0011], ["Ga", 0.5013, 0.4934, 0.0014], ["Ga", 0.6704, 0.8286, 0.9994], ["Ga", 0.4986, 0.9942, 0.0031], ["Ga", 0.6652, 0.3231, 0.0008], ["Ga", 0.8335, 0.661, 0.9994], ["Ga", 0.8329, 0.1624, 0.0031], ["N", 0.1741, 0.6693, 0.0119], ["N", 0.3318, 0.9964, 0.0142], ["N", 0.1648, 0.16, 0.0151], ["N", 0.3301, 0.4939, 0.0123], ["N", 0.502, 0.8263, 0.0135], ["N", 0.5012, 0.3273, 0.0141], ["N", 0.6684, 0.6615, 0.0142], ["N", 0.8346, 0.9946, 0.0139], ["N", 0.666, 0.1607, 0.0155], ["N", 0.8344, 0.4935, 0.0128], ["N", 0.0015, 0.8285, 0.0126], ["N", 0.9997, 0.3299, 0.0149], ["Ga", 0.1686, 0.6682, 0.0546], ["Ga", 0.3322, 0.9992, 0.0556], ["Ga", 0.1662, 0.1658, 0.0561], ["Ga", 0.3326, 0.4996, 0.0549], ["Ga", 0.5003, 0.8314, 0.0554], ["Ga", 0.5002, 0.3324, 0.0558], ["Ga", 0.6675, 0.6664, 0.0555], ["Ga", 0.8336, 0.9986, 0.0557], ["Ga", 0.6667, 0.1664, 0.0566], ["Ga", 0.8336, 0.4994, 0.055], ["Ga", 0.0007, 0.8328, 0.0548], ["Ga", 0.0004, 0.3335, 0.0561], ["N", 0.0, 0.5, 0.0692], ["N", 0.1667, 0.8333, 0.0692], ["N", 0.0, 0.0, 0.0692], ["N", 0.1667, 0.3333, 0.0692], ["N", 0.3333, 0.6667, 0.0692], ["N", 0.3333, 0.1667, 0.0692], ["N", 0.5, 0.5, 0.0692], ["N", 0.6667, 0.8333, 0.0692], ["N", 0.5, 0.0, 0.0692], ["N", 0.6667, 0.3333, 0.0692], ["N", 0.8333, 0.6667, 0.0692], ["N", 0.8333, 0.1667, 0.0692], ["Ga", 0.0, 0.5, 0.1111], ["Ga", 0.1667, 0.8333, 0.1111], ["Ga", 0.0, 0.0, 0.1111], ["Ga", 0.1667, 0.3333, 0.1111], ["Ga", 0.3333, 0.6667, 0.1111], ["Ga", 0.3333, 0.1667, 0.1111], ["Ga", 0.5, 0.5, 0.1111], ["Ga", 0.6667, 0.8333, 0.1111], ["Ga", 0.5, 0.0, 0.1111], ["Ga", 0.6667, 0.3333, 0.1111], ["Ga", 0.8333, 0.6667, 0.1111], ["Ga", 0.8333, 0.1667, 0.1111], ["N", 0.1667, 0.6667, 0.1247], ["N", 0.3333, 1.0, 0.1247], ["N", 0.1667, 0.1667, 0.1247], ["N", 0.3333, 0.5, 0.1247], ["N", 0.5, 0.8333, 0.1247], ["N", 0.5, 0.3333, 0.1247], ["N", 0.6667, 0.6667, 0.1247], ["N", 0.8333, 1.0, 0.1247], ["N", 0.6667, 0.1667, 0.1247], ["N", 0.8333, 0.5, 0.1247], ["N", 0.0, 0.8333, 0.1247], ["N", 1.0, 0.3333, 0.1247], ["Ga", 0.1667, 0.6667, 0.1666], ["Ga", 0.3333, 1.0, 0.1666], ["Ga", 0.1667, 0.1667, 0.1666], ["Ga", 0.3333, 0.5, 0.1666], ["Ga", 0.5, 0.8333, 0.1666], ["Ga", 0.5, 0.3333, 0.1666], ["Ga", 0.6667, 0.6667, 0.1666], ["Ga", 0.8333, 1.0, 0.1666], ["Ga", 0.6667, 0.1667, 0.1666], ["Ga", 0.8333, 0.5, 0.1666], ["Ga", 0.0, 0.8333, 0.1666], ["Ga", 1.0, 0.3333, 0.1666], ["N", 0.0, 0.5, 0.1803], ["N", 0.1667, 0.8333, 0.1803], ["N", 0.0, 0.0, 0.1803], ["N", 0.1667, 0.3333, 0.1803], ["N", 0.3333, 0.6667, 0.1803], ["N", 0.3333, 0.1667, 0.1803], ["N", 0.5, 0.5, 0.1803], ["N", 0.6667, 0.8333, 0.1803], ["N", 0.5, 0.0, 0.1803], ["N", 0.6667, 0.3333, 0.1803], ["N", 0.8333, 0.6667, 0.1803], ["N", 0.8333, 0.1667, 0.1803], ["Ga", 0.0, 0.5, 0.2221], ["Ga", 0.1667, 0.8333, 0.2221], ["Ga", 0.0, 0.0, 0.2221], ["Ga", 0.1667, 0.3333, 0.2221], ["Ga", 0.3333, 0.6667, 0.2221], ["Ga", 0.3333, 0.1667, 0.2221], ["Ga", 0.5, 0.5, 0.2221], ["Ga", 0.6667, 0.8333, 0.2221], ["Ga", 0.5, 0.0, 0.2221], ["Ga", 0.6667, 0.3333, 0.2221], ["Ga", 0.8333, 0.6667, 0.2221], ["Ga", 0.8333, 0.1667, 0.2221], ["N", 0.1667, 0.6667, 0.2358], ["N", 0.3333, 1.0, 0.2358], ["N", 0.1667, 0.1667, 0.2358], ["N", 0.3333, 0.5, 0.2358], ["N", 0.5, 0.8333, 0.2358], ["N", 0.5, 0.3333, 0.2358], ["N", 0.6667, 0.6667, 0.2358], ["N", 0.8333, 1.0, 0.2358], ["N", 0.6667, 0.1667, 0.2358], ["N", 0.8333, 0.5, 0.2358], ["N", 0.0, 0.8333, 0.2358], ["N", 1.0, 0.3333, 0.2358], ["H", 0.3333, 1.0, 0.2576], ["H", 0.1667, 0.1667, 0.2576], ["H", 0.3333, 0.5, 0.2576], ["H", 0.5, 0.8333, 0.2576], ["H", 0.6667, 0.6667, 0.2576], ["H", 0.6667, 0.1667, 0.2576], ["H", 0.8333, 0.5, 0.2576], ["H", 0.0, 0.8333, 0.2576], ["H", 1.0, 0.3333, 0.2576], ["Y", 0.4933, 0.9427, 0.7452], ["O", 0.8863, 0.0775, 0.7305], ["Ga", 0.622, 0.4446, 0.8165], ["O", 0.7082, 0.5797, 0.846], ["Y", 0.8485, 0.4833, 0.9387], ["Ga", 0.6426, 0.7723, 0.7745], ["O", 0.8694, 0.187, 0.6422], ["O", 0.1895, 0.3564, 0.6376], ["O", 0.0818, 0.0001, 0.8494], ["O", 0.3629, 0.6678, 0.6409], ["O", 0.6425, 0.974, 0.6925], ["O", 0.1175, 0.2841, 0.9623], ["O", 0.0417, 0.8254, 0.6803], ["Y", 0.2326, 0.7795, 0.8051], ["O", 0.2306, 0.4028, 0.806], ["O", 0.1516, 0.5512, 0.7325], ["Ga", 0.5304, 0.1196, 0.8177], ["O", 0.1467, 0.2825, 0.8632], ["O", 0.0784, 0.8471, 0.7954], ["Ga", 0.1046, 0.1493, 0.7272], ["O", 0.0744, 0.9636, 0.9073], ["Ga", 0.957, 0.1411, 0.9428], ["O", 0.352, 0.0797, 0.9137], ["Ga", 0.764, 0.0323, 0.8066], ["O", 0.5463, 0.6347, 0.6782], ["Ga", 0.5128, 0.8233, 0.8375], ["O", 0.1081, 0.2704, 0.7547], ["O", 0.3792, 0.7874, 0.6975], ["Y", 0.4647, 0.3205, 0.9301], ["O", 0.4527, 0.5349, 0.8577], ["O", 0.0293, 0.5026, 0.9613], ["O", 0.3648, 0.6656, 0.9548], ["Y", 0.7727, 0.4422, 0.8695], ["O", 0.0037, 0.9993, 0.9596], ["O", 0.3339, 0.6853, 0.8334], ["O", 0.6079, 0.0472, 0.9108], ["O", 0.3306, 0.4071, 0.9143], ["O", 0.9517, 0.5718, 0.8987], ["O", 0.6431, 0.4431, 0.7445], ["O", 0.2872, 0.4714, 0.6914], ["O", 0.5709, 0.1473, 0.7792], ["O", 0.6527, 0.8376, 0.639], ["O", 0.3737, 0.5078, 0.756], ["Ga", 0.7161, 0.9973, 0.89], ["Ga", 0.5243, 0.646, 0.9447], ["O", 0.6754, 0.8037, 0.9604], ["O", 0.5696, 0.1668, 0.7214], ["Ga", 0.177, 0.9954, 0.7716], ["O", 0.3117, 0.0153, 0.6932], ["O", 0.83, 0.6833, 0.6403], ["Ga", 0.9627, 0.9896, 0.8791], ["O", 0.875, 0.0945, 0.8659], ["Y", 0.9047, 0.7853, 0.8244], ["Ga", 0.1823, 0.0211, 0.9411], ["Ga", 0.3235, 0.985, 0.6554], ["O", 0.5963, 0.8267, 0.8723], ["Ga", 0.7979, 0.5916, 0.7623], ["Y", 0.8432, 0.8021, 0.9292], ["O", 0.8351, 0.7991, 0.876], ["Ga", 0.7115, 0.729, 0.6591], ["O", 0.0826, 0.1418, 0.6874], ["Ga", 0.4015, 0.5475, 0.8192], ["O", 0.8714, 0.3446, 0.6983], ["O", 0.3591, 0.9885, 0.8312], ["O", 0.6213, 0.7501, 0.7348], ["O", 0.4864, 0.98, 0.6433], ["Ga", 0.5069, 0.8338, 0.6656], ["Ga", 0.6363, 0.6723, 0.8725], ["Y", 0.9407, 0.4299, 0.8087], ["Ga", 0.4979, 0.3183, 0.6514], ["O", 0.1837, 0.8313, 0.6369], ["O", 0.788, 0.4933, 0.7966], ["Ga", 0.6624, 0.2876, 0.7522], ["O", 0.2453, 0.8072, 0.8886], ["O", 0.6079, 0.2899, 0.8362], ["Ga", 0.9623, 0.4844, 0.7231], ["Ga", 0.0004, 0.9575, 0.6737], ["O", 0.3146, 0.1725, 0.9623], ["Ga", 0.0392, 0.2083, 0.6543], ["O", 0.8565, 0.3426, 0.7555], ["O", 0.1915, 0.8671, 0.9574], ["O", 0.4888, 0.3386, 0.6891], ["O", 0.9739, 0.2828, 0.9161], ["O", 0.6775, 0.9583, 0.772], ["Y", 0.7174, 0.1942, 0.6746], ["Ga", 0.3034, 0.3332, 0.7745], ["Y", 0.3653, 0.8885, 0.9284], ["O", 0.3843, 0.7602, 0.772], ["Ga", 0.4111, 0.1817, 0.7127], ["O", 0.2316, 0.1556, 0.7917], ["O", 0.0139, 0.0353, 0.6379], ["Ga", 0.9896, 0.2886, 0.877], ["O", 0.5696, 0.7248, 0.8119], ["O", 0.9094, 0.3622, 0.8543], ["O", 0.4792, 0.4601, 0.635], ["O", 0.6611, 0.295, 0.9606], ["O", 0.3194, 0.2498, 0.7349], ["O", 0.0404, 0.6546, 0.8396], ["Y", 0.2524, 0.9918, 0.8715], ["Ga", 0.9192, 0.2124, 0.7573], ["Y", 0.1384, 0.8167, 0.72], ["O", 0.6489, 0.3046, 0.6401], ["O", 0.779, 0.7245, 0.7808], ["O", 0.4738, 0.436, 0.7999], ["O", 0.8475, 0.9959, 0.9156], ["O", 0.5036, 0.4874, 0.9623], ["O", 0.8787, 0.9649, 0.8145], ["Ga", 0.2933, 0.4442, 0.8784], ["O", 0.9086, 0.2122, 0.7983], ["Ga", 0.0229, 0.6794, 0.6568], ["O", 0.0852, 0.6276, 0.6896], ["Y", 0.172, 0.4626, 0.9351], ["Y", 0.0834, 0.1709, 0.8211], ["Ga", 0.6584, 0.1327, 0.9465], ["Y", 0.4899, 0.5072, 0.7187], ["Ga", 0.3666, 0.5115, 0.6557], ["O", 0.6218, 0.6471, 0.9123], ["O", 0.6631, 0.3854, 0.908], ["O", 0.1182, 0.5687, 0.7874], ["O", 0.2942, 0.9347, 0.7558], ["Ga", 0.2556, 0.5735, 0.7649], ["O", 0.844, 0.6532, 0.96], ["O", 0.5038, 0.9937, 0.9641], ["Ga", 0.2377, 0.6043, 0.6971], ["O", 0.0835, 0.9773, 0.737], ["O", 0.8213, 0.8573, 0.6871], ["O", 0.1764, 0.5182, 0.8877], ["Ga", 0.7436, 0.9143, 0.715], ["O", 0.9418, 0.6302, 0.7381], ["O", 0.3462, 0.1499, 0.6379], ["O", 0.6195, 0.015, 0.8295], ["O", 0.9772, 0.524, 0.6371], ["Ga", 0.1086, 0.635, 0.8747], ["O", 0.8142, 0.1443, 0.9635]]}, "structure_after_r2scan": {"lattice_angstrom": [[9.567, 5.524, 0.0], [-9.567, 5.524, 0.0], [0.0, 0.0, 46.772]], "sites_fractional": [["Ga", 0.9986, 0.5061, 0.6002], ["Ga", 0.1692, 0.8337, 0.5978], ["Ga", 0.0011, 0.0036, 0.5996], ["Ga", 0.1718, 0.3419, 0.598], ["Ga", 0.3356, 0.6716, 0.6008], ["Ga", 0.3324, 0.1661, 0.5982], ["Ga", 0.4997, 0.4998, 0.5962], ["Ga", 0.6645, 0.8388, 0.5998], ["Ga", 0.5001, 0.001, 0.6018], ["Ga", 0.6695, 0.3343, 0.6009], ["Ga", 0.8304, 0.6674, 0.601], ["Ga", 0.8387, 0.1712, 0.6019], ["N", 0.1697, 0.6677, 0.5856], ["N", 0.3367, 0.0018, 0.5857], ["N", 0.1683, 0.1708, 0.5857], ["N", 0.3362, 0.5071, 0.585], ["N", 0.4992, 0.838, 0.5862], ["N", 0.5018, 0.3319, 0.5855], ["N", 0.6667, 0.6715, 0.5864], ["N", 0.8341, 0.0037, 0.5866], ["N", 0.6691, 0.1663, 0.5881], ["N", 0.8281, 0.5018, 0.5858], ["N", 0.9998, 0.835, 0.5868], ["N", 0.0008, 0.3381, 0.5866], ["Ga", 0.1672, 0.666, 0.5444], ["Ga", 0.3346, 0.0001, 0.5442], ["Ga", 0.1669, 0.1671, 0.5441], ["Ga", 0.3333, 0.5015, 0.5437], ["Ga", 0.4994, 0.834, 0.5447], ["Ga", 0.5009, 0.3327, 0.544], ["Ga", 0.6678, 0.6681, 0.5445], ["Ga", 0.8333, 0.001, 0.5448], ["Ga", 0.667, 0.1663, 0.5454], ["Ga", 0.8322, 0.5002, 0.5446], ["Ga", 0.9994, 0.8333, 0.5447], ["Ga", 0.9993, 0.3339, 0.5448], ["N", 0.0, 0.5, 0.5307], ["N", 0.1667, 0.8333, 0.5307], ["N", 0.0, 0.0, 0.5307], ["N", 0.1667, 0.3333, 0.5307], ["N", 0.3333, 0.6667, 0.5307], ["N", 0.3333, 0.1667, 0.5307], ["N", 0.5, 0.5, 0.5307], ["N", 0.6667, 0.8333, 0.5307], ["N", 0.5, 0.0, 0.5307], ["N", 0.6667, 0.3333, 0.5307], ["N", 0.8333, 0.6667, 0.5307], ["N", 0.8333, 0.1667, 0.5307], ["Ga", 0.0, 0.5, 0.4888], ["Ga", 0.1667, 0.8333, 0.4888], ["Ga", 0.0, 0.0, 0.4888], ["Ga", 0.1667, 0.3333, 0.4888], ["Ga", 0.3333, 0.6667, 0.4888], ["Ga", 0.3333, 0.1667, 0.4888], ["Ga", 0.5, 0.5, 0.4888], ["Ga", 0.6667, 0.8333, 0.4888], ["Ga", 0.5, 0.0, 0.4888], ["Ga", 0.6667, 0.3333, 0.4888], ["Ga", 0.8333, 0.6667, 0.4888], ["Ga", 0.8333, 0.1667, 0.4888], ["N", 0.1667, 0.6667, 0.4751], ["N", 0.3333, 1.0, 0.4751], ["N", 0.1667, 0.1667, 0.4751], ["N", 0.3333, 0.5, 0.4751], ["N", 0.5, 0.8333, 0.4751], ["N", 0.5, 0.3333, 0.4751], ["N", 0.6667, 0.6667, 0.4751], ["N", 0.8333, 1.0, 0.4751], ["N", 0.6667, 0.1667, 0.4751], ["N", 0.8333, 0.5, 0.4751], ["N", 0.0, 0.8333, 0.4751], ["N", 1.0, 0.3333, 0.4751], ["Ga", 0.1667, 0.6667, 0.4333], ["Ga", 0.3333, 1.0, 0.4333], ["Ga", 0.1667, 0.1667, 0.4333], ["Ga", 0.3333, 0.5, 0.4333], ["Ga", 0.5, 0.8333, 0.4333], ["Ga", 0.5, 0.3333, 0.4333], ["Ga", 0.6667, 0.6667, 0.4333], ["Ga", 0.8333, 1.0, 0.4333], ["Ga", 0.6667, 0.1667, 0.4333], ["Ga", 0.8333, 0.5, 0.4333], ["Ga", 0.0, 0.8333, 0.4333], ["Ga", 1.0, 0.3333, 0.4333], ["N", 0.0, 0.5, 0.4196], ["N", 0.1667, 0.8333, 0.4196], ["N", 0.0, 0.0, 0.4196], ["N", 0.1667, 0.3333, 0.4196], ["N", 0.3333, 0.6667, 0.4196], ["N", 0.3333, 0.1667, 0.4196], ["N", 0.5, 0.5, 0.4196], ["N", 0.6667, 0.8333, 0.4196], ["N", 0.5, 0.0, 0.4196], ["N", 0.6667, 0.3333, 0.4196], ["N", 0.8333, 0.6667, 0.4196], ["N", 0.8333, 0.1667, 0.4196], ["Ga", 0.0, 0.5, 0.3778], ["Ga", 0.1667, 0.8333, 0.3778], ["Ga", 0.0, 0.0, 0.3778], ["Ga", 0.1667, 0.3333, 0.3778], ["Ga", 0.3333, 0.6667, 0.3778], ["Ga", 0.3333, 0.1667, 0.3778], ["Ga", 0.5, 0.5, 0.3778], ["Ga", 0.6667, 0.8333, 0.3778], ["Ga", 0.5, 0.0, 0.3778], ["Ga", 0.6667, 0.3333, 0.3778], ["Ga", 0.8333, 0.6667, 0.3778], ["Ga", 0.8333, 0.1667, 0.3778], ["N", 0.1667, 0.6667, 0.3641], ["N", 0.3333, 1.0, 0.3641], ["N", 0.1667, 0.1667, 0.3641], ["N", 0.3333, 0.5, 0.3641], ["N", 0.5, 0.8333, 0.3641], ["N", 0.5, 0.3333, 0.3641], ["N", 0.6667, 0.6667, 0.3641], ["N", 0.8333, 1.0, 0.3641], ["N", 0.6667, 0.1667, 0.3641], ["N", 0.8333, 0.5, 0.3641], ["N", 0.0, 0.8333, 0.3641], ["N", 1.0, 0.3333, 0.3641], ["H", 0.3333, 1.0, 0.3423], ["H", 0.1667, 0.1667, 0.3423], ["H", 0.3333, 0.5, 0.3423], ["H", 0.5, 0.8333, 0.3423], ["H", 0.6667, 0.6667, 0.3423], ["H", 0.6667, 0.1667, 0.3423], ["H", 0.8333, 0.5, 0.3423], ["H", 0.0, 0.8333, 0.3423], ["H", 1.0, 0.3333, 0.3423], ["Ga", 0.0044, 0.5, 0.0003], ["Ga", 0.1685, 0.8372, 0.997], ["Ga", 0.9993, 0.9984, 0.0], ["Ga", 0.1592, 0.3228, 0.0001], ["Ga", 0.3373, 0.6661, 0.9978], ["Ga", 0.3305, 0.1656, 0.0007], ["Ga", 0.5002, 0.4956, 0.0012], ["Ga", 0.6684, 0.8304, 0.9994], ["Ga", 0.4969, 0.9959, 0.0027], ["Ga", 0.6641, 0.3259, 0.0007], ["Ga", 0.8321, 0.6639, 0.999], ["Ga", 0.8312, 0.1644, 0.0032], ["N", 0.1728, 0.6718, 0.0119], ["N", 0.3308, 0.999, 0.014], ["N", 0.1635, 0.1623, 0.0148], ["N", 0.3289, 0.4953, 0.0124], ["N", 0.5007, 0.8286, 0.0135], ["N", 0.5, 0.3294, 0.014], ["N", 0.6673, 0.6635, 0.0142], ["N", 0.8329, 0.9964, 0.014], ["N", 0.6643, 0.1628, 0.0154], ["N", 0.8329, 0.4963, 0.0128], ["N", 0.0005, 0.8311, 0.0125], ["N", 0.9986, 0.3321, 0.0148], ["Ga", 0.1685, 0.6687, 0.0545], ["Ga", 0.332, 0.9996, 0.0555], ["Ga", 0.166, 0.1661, 0.0559], ["Ga", 0.3323, 0.4996, 0.0548], ["Ga", 0.5001, 0.8319, 0.0553], ["Ga", 0.5, 0.3327, 0.0557], ["Ga", 0.6674, 0.6666, 0.0554], ["Ga", 0.8333, 0.9987, 0.0556], ["Ga", 0.6663, 0.1666, 0.0564], ["Ga", 0.8333, 0.4998, 0.055], ["Ga", 0.0005, 0.833, 0.0547], ["Ga", 0.0003, 0.3338, 0.056], ["N", 0.0, 0.5, 0.0692], ["N", 0.1667, 0.8333, 0.0692], ["N", 0.0, 0.0, 0.0692], ["N", 0.1667, 0.3333, 0.0692], ["N", 0.3333, 0.6667, 0.0692], ["N", 0.3333, 0.1667, 0.0692], ["N", 0.5, 0.5, 0.0692], ["N", 0.6667, 0.8333, 0.0692], ["N", 0.5, 0.0, 0.0692], ["N", 0.6667, 0.3333, 0.0692], ["N", 0.8333, 0.6667, 0.0692], ["N", 0.8333, 0.1667, 0.0692], ["Ga", 0.0, 0.5, 0.1111], ["Ga", 0.1667, 0.8333, 0.1111], ["Ga", 0.0, 0.0, 0.1111], ["Ga", 0.1667, 0.3333, 0.1111], ["Ga", 0.3333, 0.6667, 0.1111], ["Ga", 0.3333, 0.1667, 0.1111], ["Ga", 0.5, 0.5, 0.1111], ["Ga", 0.6667, 0.8333, 0.1111], ["Ga", 0.5, 0.0, 0.1111], ["Ga", 0.6667, 0.3333, 0.1111], ["Ga", 0.8333, 0.6667, 0.1111], ["Ga", 0.8333, 0.1667, 0.1111], ["N", 0.1667, 0.6667, 0.1247], ["N", 0.3333, 1.0, 0.1247], ["N", 0.1667, 0.1667, 0.1247], ["N", 0.3333, 0.5, 0.1247], ["N", 0.5, 0.8333, 0.1247], ["N", 0.5, 0.3333, 0.1247], ["N", 0.6667, 0.6667, 0.1247], ["N", 0.8333, 1.0, 0.1247], ["N", 0.6667, 0.1667, 0.1247], ["N", 0.8333, 0.5, 0.1247], ["N", 0.0, 0.8333, 0.1247], ["N", 1.0, 0.3333, 0.1247], ["Ga", 0.1667, 0.6667, 0.1666], ["Ga", 0.3333, 1.0, 0.1666], ["Ga", 0.1667, 0.1667, 0.1666], ["Ga", 0.3333, 0.5, 0.1666], ["Ga", 0.5, 0.8333, 0.1666], ["Ga", 0.5, 0.3333, 0.1666], ["Ga", 0.6667, 0.6667, 0.1666], ["Ga", 0.8333, 1.0, 0.1666], ["Ga", 0.6667, 0.1667, 0.1666], ["Ga", 0.8333, 0.5, 0.1666], ["Ga", 0.0, 0.8333, 0.1666], ["Ga", 1.0, 0.3333, 0.1666], ["N", 0.0, 0.5, 0.1803], ["N", 0.1667, 0.8333, 0.1803], ["N", 0.0, 0.0, 0.1803], ["N", 0.1667, 0.3333, 0.1803], ["N", 0.3333, 0.6667, 0.1803], ["N", 0.3333, 0.1667, 0.1803], ["N", 0.5, 0.5, 0.1803], ["N", 0.6667, 0.8333, 0.1803], ["N", 0.5, 0.0, 0.1803], ["N", 0.6667, 0.3333, 0.1803], ["N", 0.8333, 0.6667, 0.1803], ["N", 0.8333, 0.1667, 0.1803], ["Ga", 0.0, 0.5, 0.2221], ["Ga", 0.1667, 0.8333, 0.2221], ["Ga", 0.0, 0.0, 0.2221], ["Ga", 0.1667, 0.3333, 0.2221], ["Ga", 0.3333, 0.6667, 0.2221], ["Ga", 0.3333, 0.1667, 0.2221], ["Ga", 0.5, 0.5, 0.2221], ["Ga", 0.6667, 0.8333, 0.2221], ["Ga", 0.5, 0.0, 0.2221], ["Ga", 0.6667, 0.3333, 0.2221], ["Ga", 0.8333, 0.6667, 0.2221], ["Ga", 0.8333, 0.1667, 0.2221], ["N", 0.1667, 0.6667, 0.2358], ["N", 0.3333, 1.0, 0.2358], ["N", 0.1667, 0.1667, 0.2358], ["N", 0.3333, 0.5, 0.2358], ["N", 0.5, 0.8333, 0.2358], ["N", 0.5, 0.3333, 0.2358], ["N", 0.6667, 0.6667, 0.2358], ["N", 0.8333, 1.0, 0.2358], ["N", 0.6667, 0.1667, 0.2358], ["N", 0.8333, 0.5, 0.2358], ["N", 0.0, 0.8333, 0.2358], ["N", 1.0, 0.3333, 0.2358], ["H", 0.3333, 1.0, 0.2576], ["H", 0.1667, 0.1667, 0.2576], ["H", 0.3333, 0.5, 0.2576], ["H", 0.5, 0.8333, 0.2576], ["H", 0.6667, 0.6667, 0.2576], ["H", 0.6667, 0.1667, 0.2576], ["H", 0.8333, 0.5, 0.2576], ["H", 0.0, 0.8333, 0.2576], ["H", 1.0, 0.3333, 0.2576], ["Y", 0.4845, 0.9587, 0.7444], ["O", 0.8812, 0.0889, 0.7311], ["Ga", 0.614, 0.4582, 0.8159], ["O", 0.6981, 0.5926, 0.8455], ["Y", 0.8446, 0.49, 0.9378], ["Ga", 0.6256, 0.7783, 0.7737], ["O", 0.8645, 0.1946, 0.6421], ["O", 0.1873, 0.365, 0.6375], ["O", 0.073, 0.0122, 0.8492], ["O", 0.3616, 0.6748, 0.6404], ["O", 0.6358, 0.982, 0.6932], ["O", 0.1137, 0.2904, 0.9618], ["O", 0.0424, 0.8414, 0.6798], ["Y", 0.2241, 0.7935, 0.8047], ["O", 0.2173, 0.4142, 0.8065], ["O", 0.1472, 0.5755, 0.732], ["Ga", 0.5251, 0.134, 0.8173], ["O", 0.1399, 0.2953, 0.8638], ["O", 0.0675, 0.8576, 0.7947], ["Ga", 0.0992, 0.1649, 0.7272], ["O", 0.0698, 0.9753, 0.9072], ["Ga", 0.9529, 0.1491, 0.9423], ["O", 0.3475, 0.0909, 0.9127], ["Ga", 0.7538, 0.0432, 0.8043], ["O", 0.542, 0.6458, 0.6781], ["Ga", 0.5048, 0.836, 0.8369], ["O", 0.1037, 0.2946, 0.7528], ["O", 0.3691, 0.798, 0.6957], ["Y", 0.4601, 0.3277, 0.9291], ["O", 0.4434, 0.5495, 0.8577], ["O", 0.0228, 0.5075, 0.9614], ["O", 0.3588, 0.6638, 0.956], ["Y", 0.7704, 0.4605, 0.8687], ["O", 0.9989, 0.0044, 0.9597], ["O", 0.3241, 0.7014, 0.8337], ["O", 0.605, 0.0591, 0.9106], ["O", 0.3271, 0.4188, 0.9145], ["O", 0.9478, 0.5863, 0.8985], ["O", 0.6329, 0.4559, 0.7447], ["O", 0.2799, 0.4837, 0.6913], ["O", 0.5655, 0.1616, 0.7788], ["O", 0.6531, 0.8471, 0.6391], ["O", 0.3687, 0.5247, 0.7568], ["Ga", 0.7112, 0.0077, 0.8896], ["Ga", 0.5175, 0.6475, 0.9446], ["O", 0.6696, 0.8051, 0.9606], ["O", 0.5645, 0.182, 0.7212], ["Ga", 0.1655, 0.0074, 0.7712], ["O", 0.3096, 0.0262, 0.6937], ["O", 0.8279, 0.6902, 0.6409], ["Ga", 0.9559, 0.9996, 0.8793], ["O", 0.8699, 0.1067, 0.8661], ["Y", 0.8941, 0.7974, 0.8235], ["Ga", 0.1755, 0.0281, 0.9412], ["Ga", 0.3203, 0.99, 0.6561], ["O", 0.59, 0.8395, 0.8716], ["Ga", 0.7892, 0.6062, 0.7618], ["Y", 0.8362, 0.8082, 0.9289], ["O", 0.8278, 0.8094, 0.8762], ["Ga", 0.7104, 0.7394, 0.6599], ["O", 0.0773, 0.1558, 0.6874], ["Ga", 0.3889, 0.5579, 0.8194], ["O", 0.8707, 0.3484, 0.6992], ["O", 0.3521, 0.005, 0.8305], ["O", 0.6142, 0.7567, 0.7341], ["O", 0.4844, 0.9869, 0.6433], ["Ga", 0.5036, 0.8412, 0.6656], ["Ga", 0.6285, 0.6843, 0.8721], ["Y", 0.9328, 0.4425, 0.8079], ["Ga", 0.4936, 0.3248, 0.6516], ["O", 0.1825, 0.8372, 0.6371], ["O", 0.782, 0.5105, 0.7964], ["Ga", 0.6557, 0.3025, 0.752], ["O", 0.2404, 0.822, 0.8878], ["O", 0.6054, 0.3053, 0.8356], ["Ga", 0.9552, 0.4989, 0.722], ["Ga", 0.9974, 0.9716, 0.6744], ["O", 0.3125, 0.1782, 0.9621], ["Ga", 0.0355, 0.2191, 0.6541], ["O", 0.85, 0.3607, 0.7555], ["O", 0.1896, 0.8756, 0.9571], ["O", 0.4803, 0.3499, 0.689], ["O", 0.9651, 0.2924, 0.9163], ["O", 0.6647, 0.9656, 0.7703], ["Y", 0.7148, 0.2022, 0.6748], ["Ga", 0.2913, 0.3477, 0.7748], ["Y", 0.363, 0.9048, 0.9269], ["O", 0.377, 0.7766, 0.7715], ["Ga", 0.404, 0.1943, 0.7128], ["O", 0.211, 0.1666, 0.7909], ["O", 0.0103, 0.0449, 0.6381], ["Ga", 0.9817, 0.3004, 0.8771], ["O", 0.5555, 0.7338, 0.8113], ["O", 0.9056, 0.3765, 0.8541], ["O", 0.4759, 0.4667, 0.6352], ["O", 0.6604, 0.3011, 0.9604], ["O", 0.3128, 0.2637, 0.735], ["O", 0.0318, 0.6679, 0.8396], ["Y", 0.2449, 0.0048, 0.8706], ["Ga", 0.9147, 0.2321, 0.7558], ["Y", 0.1308, 0.8275, 0.7199], ["O", 0.6461, 0.3123, 0.6407], ["O", 0.7652, 0.7352, 0.7807], ["O", 0.4592, 0.4421, 0.801], ["O", 0.8411, 0.0041, 0.9156], ["O", 0.5039, 0.4913, 0.9622], ["O", 0.867, 0.9767, 0.8145], ["Ga", 0.2864, 0.4568, 0.8788], ["O", 0.8993, 0.224, 0.7969], ["Ga", 0.0143, 0.691, 0.6562], ["O", 0.0708, 0.6343, 0.689], ["Y", 0.1665, 0.4712, 0.9351], ["Y", 0.069, 0.1824, 0.8215], ["Ga", 0.6564, 0.1385, 0.9467], ["Y", 0.4813, 0.5183, 0.7188], ["Ga", 0.3636, 0.5195, 0.6559], ["O", 0.6149, 0.6578, 0.9118], ["O", 0.6592, 0.3973, 0.9073], ["O", 0.1107, 0.5828, 0.7871], ["O", 0.2859, 0.9502, 0.7558], ["Ga", 0.2485, 0.5905, 0.7641], ["O", 0.8407, 0.6594, 0.9596], ["O", 0.5, 0.9983, 0.9637], ["Ga", 0.2275, 0.6154, 0.6958], ["O", 0.0761, 0.9907, 0.7361], ["O", 0.8183, 0.8683, 0.6878], ["O", 0.1724, 0.5334, 0.8886], ["Ga", 0.7387, 0.9249, 0.7157], ["O", 0.9296, 0.6428, 0.7368], ["O", 0.3447, 0.1549, 0.6381], ["O", 0.6116, 0.0264, 0.8281], ["O", 0.9765, 0.5357, 0.6367], ["Ga", 0.1047, 0.6487, 0.8742], ["O", 0.8099, 0.1464, 0.9638]]}, "definitions": "The barrier for holes is the channel's valence edge less the insulator's, and that for electrons is the insulator's conduction edge less the channel's. By our own rule, the glass's valence edge passes over one filled level for every 20 anions, which in oxides usually puts it 0.2 to 0.7 eV under the highest, and with nitrogen can put it further. Its conduction edge passes over up to as many empty levels that are spread over fewer than ten atoms.", "run_times": ["r²SCAN and HSE06 on the channel's crystal (4 atoms): 11 s on 16 vCPUs (Intel Xeon).", "melt, quench and vibrations of the glass with PET-MAD, 6 runs (115 atoms): 2,493 to 2,581 s each on 4 vCPUs (AMD EPYC).", "r²SCAN relaxation of the glass in the DFT code, 6 runs (115 atoms): 159 to 598 s each on 16 vCPUs (AMD EPYC, Intel Xeon).", "levels of the glass in the DFT code, once with HSE06 and twice with dielectric-dependent PBE0, 6 runs (115 atoms): 374 to 650 s each on 16 vCPUs (AMD EPYC).", "melt and quench of the insulator on the channel with PET-MAD, 10 runs (302 atoms): 751 to 1,780 s each on 16 vCPUs (AMD EPYC, Intel Xeon).", "r²SCAN relaxation of the stack in the DFT code, 10 runs (392 atoms): 358 to 1,134 s each on 16 vCPUs (AMD EPYC, Intel Xeon)."]}